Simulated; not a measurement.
{"formula": "AgBiF4", "space_group": "P4/mmm", "property": "Raman spectrum", "method": {"name": "harmonic modes at Γ, from force constants, Born charges and Raman tensors by perturbation theory in r²SCAN, with Placzek's formula for a powder's areas at 532 nm and 300 K, off resonance", "program": "The DFT code, with our own scripts for the modes, their symmetries and their areas", "known_error": "In our tests on 40 insulators, half of 110 measured Raman lines were met within 1.4%, and nine in ten within 7%; the line of largest area was the one that is measured strongest in 8 of 10 crystals (whose spectra we took from memory), and no efficiency was set against a measured one."}, "notes": ["Strongest means of largest area. Widths aren't calculated, and a narrow line may stand taller.", "Only a few kinds of bond are examined in naming a mode's motion, so it may also stretch others.", "The vibrations are calculated without spin–orbit coupling, which can shift them with such heavy atoms.", "The remaining notes are on the crystal's structure and ground state.", "r²SCAN puts Cu's and Ag's filled d levels too high, so such a compound's gap is typically 1 to 2 eV too narrow, and can close.", "With spin–orbit coupling a gap in r²SCAN is usually too narrow, so it needn't be nearer the real one than the gap without."], "caution": "Some of these results are doubtful; see the notes after them.", "structure": {"cell": {"a": 3.957, "c": 5.816}, "sites": [["Ag", "1a", 0, 0, 0], ["Bi", "1d", 0.5, 0.5, 0.5], ["F", "4i", 0, 0.5, 0.2734]], "relaxed_in": "r²SCAN", "starting_structure": "a calculated one, made by putting other elements into a structure from the Materials Project or the Crystallography Open Database and relaxing it with the learned potential PET-OMat"}, "values": {"lines_allowed_by_symmetry": 4, "strongest_line_cm-1": 372, "strongest_line_percent_of_area": 74, "strongest_line_efficiency_1e-9_per_cm_per_sr": 150, "total_efficiency_1e-9_per_cm_per_sr": 210, "lines": [{"frequency_cm-1": 135, "symmetry": "Eg", "area_percent_of_strongest": 5, "kinetic_energy_and_motion": "F 100%"}, {"frequency_cm-1": 298, "symmetry": "B1g", "area_percent_of_strongest": 1, "kinetic_energy_and_motion": "F 100%"}, {"frequency_cm-1": 301, "symmetry": "Eg", "area_percent_of_strongest": 28, "kinetic_energy_and_motion": "F 100%; stretches Bi–F"}, {"frequency_cm-1": 372, "symmetry": "A1g", "area_percent_of_strongest": 100, "kinetic_energy_and_motion": "F 100%"}], "optical_modes_by_where_symmetry_allows_them": {"Raman": "A1g + B1g + 2Eg", "infrared": "2A2u + 3Eu", "neither Raman nor infrared": "B2u"}, "mean_electronic_permittivity": 3.14}, "ground_state": {"method": "r²SCAN", "program": "dft", "energy_above_hull_meV_per_atom": 19, "magnetic_order": "none"}, "notes_on_the_results": {"notes": ["In the vibration at 372 cm⁻¹, with the largest move of an atom taken as 0.1 Å, the first-order changes of length include +0.06 Å for Bi–F (2.38 Å long).", "With a least direct gap of only 2.51 eV in r²SCAN, the Raman strengths are rough, and in our test a gap of 1.2 eV gave ZnO the wrong strongest line. They grow fast as a gap narrows, so any error in the gap shows in them, and a laser of 2.33 eV that is near the real gap, or above it, gives other strengths, by resonance.", "A separate calculation of its harmonic spectrum, by frozen waves, found no imaginary mode at its own wavevectors."]}, "run_times": {"this_property": ["r²SCAN DFPT Γ-point phonons, permittivity and Born charges with their ground state (6 atoms, 150 k-points, further k-points of its own for the field's response): 51 s on 4 vCPUs (Intel Xeon).", "r²SCAN DFPT Raman tensors and χ⁽²⁾ with their ground state (6 atoms, 144 k-points, further k-points of its own for the field's response): 38 s on 16 vCPUs (Intel Xeon).", "Together these used 14 vCPU-minutes."]}}